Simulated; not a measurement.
{"formula": "RbInAs2O7", "space_group": "P-1", "property": "Bader charges", "method": {"name": "r²SCAN, with Bader's analysis of the density", "program": "our DFT code", "known_error": "In our tests on over 100 crystals, our DFT code's and VASP's mean charges of an element differed by 0.01 e in the median, and by about 0.3 e at most, in perchlorates, where our DFT code's match a calculation with all the electrons."}, "notes": ["Sites are numbered by element in the order of the structure's list, and are given only where an element's atoms differ by 0.05 e or more.", "A Bader charge is not an oxidation state: in a salt it's usually smaller, and in an alloy it also counts how the atoms share the space.", "Our own script averages the atoms' charges, and gives any maximum of the density on a bond between two like atoms of a non-metal or metalloid to those atoms.", "The remaining notes are on the crystal's structure and ground state.", "The gap in r²SCAN is typically 20 to 30% too narrow, by our tests."], "structure": {"cell": {"a": 7.874, "b": 8.701, "c": 10.54, "alpha": 88.76, "beta": 89.9, "gamma": 74.3}, "sites": [["Rb", "2i", 0.1613, 0.4586, 0.1805], ["Rb", "2i", 0.1906, 0.943, 0.3143], ["In", "2i", 0.2346, 0.2318, 0.6015], ["In", "2i", 0.2372, 0.7386, 0.9055], ["As", "2i", 0.127, 0.6687, 0.6016], ["As", "2i", 0.1556, 0.1489, 0.9263], ["As", "2i", 0.4305, 0.3267, 0.8592], ["As", "2i", 0.448, 0.7982, 0.6319], ["O", "2i", 0.0064, 0.2835, 0.0081], ["O", "2i", 0.0081, 0.7788, 0.4836], ["O", "2i", 0.0772, 0.7744, 0.7347], ["O", "2i", 0.1062, 0.1755, 0.7718], ["O", "2i", 0.107, 0.4846, 0.617], ["O", "2i", 0.1896, 0.9653, 0.9871], ["O", "2i", 0.2672, 0.4927, 0.8726], ["O", "2i", 0.3327, 0.9751, 0.574], ["O", "2i", 0.3424, 0.2591, 0.4178], ["O", "2i", 0.3485, 0.6584, 0.5647], ["O", "2i", 0.3608, 0.1878, 0.9556], ["O", "2i", 0.3752, 0.6635, 0.0849], ["O", "2i", 0.4529, 0.7683, 0.7898], ["O", "2i", 0.4547, 0.2533, 0.7121]], "relaxed_in": "r²SCAN", "starting_structure": "a calculated one from the Materials Project"}, "values": {"mean_charges_e": {"Rb": 0.9, "In": 2.1, "As": 2.83, "O": -1.24}, "charges_of_unlike_sites_e": {"O1": -1.25, "O2": -1.24, "O3": -1.26, "O4": -1.25, "O5": -1.24, "O6": -1.23, "O7": -1.25, "O8": -1.25, "O9": -1.24, "O10": -1.2, "O11": -1.21, "O12": -1.25, "O13": -1.23, "O14": -1.24}, "mean_basin_volumes_Å3": {"Rb": 26.4, "In": 11.6, "As": 7.9, "O": 16.6}}, "ground_state": {"method": "r²SCAN", "program": "our DFT code", "energy_above_hull_meV_per_atom": 0, "magnetic_order": "none"}, "notes_on_the_results": {"notes": ["The basins leave out 2% of the cell, where the density is under 0.001 electrons per bohr³."]}, "run_times": {"this_property": ["Our DFT code, r²SCAN single point with Bader charges (44 atoms, 60 k-points): 46 s on 16 vCPUs (AMD EPYC)."]}}